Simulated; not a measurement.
{"formula": "Sm5Ge3C", "space_group": "P6_3/mcm", "property": "plasma frequency and Fermi velocity", "method": {"name": "r²SCAN", "program": "Our DFT code and BoltzTraP2 26.3.1", "known_error": "In our tests on 28 metals, its plasma frequencies missed the measured ones by 13% in the median and were mostly too high, most of all in the magnets Fe and FeSn, at 1.7 and 2.6 times the measured."}, "notes": ["BoltzTraP2 interpolated the bands from 128 irreducible k-points. The sums over the Fermi surface are at 300 K, without spin–orbit coupling. The plasma frequency is Drude's, unscreened. All electrons are taken to have one mean free path λ, which isn't calculated. Correlations that make electrons heavier are left out.", "The remaining notes are on the crystal's structure and ground state.", "Sm is calculated as trivalent, with its 4f electrons held in the core, so their moment and levels are left out. Its PAW file is pslibrary's, regenerated with an added f projector that was set by agreement with VASP."], "values": {"plasma_frequency_eV": 1.71, "rms_fermi_velocity_1e5_m_per_s": 1.74, "resistivity_times_mean_free_path_1e-16_ohm_m2": 33.3, "lowest_plasma_frequency_eV": 0.96, "highest_plasma_frequency_eV": 2.62, "resistivity_times_mean_free_path_along_best_axis_1e-16_ohm_m2": 15.1, "resistivity_times_mean_free_path_along_worst_axis_1e-16_ohm_m2": 84.3}, "structure": {"cell": {"a": 8.674, "c": 6.694}, "sites": [["Sm", "4d", "1/3", "2/3", 0], ["Sm", "6g", 0.2213, 0, 0.25], ["Ge", "6g", 0.5887, 0, 0.25], ["C", "2b", 0, 0, 0]], "relaxed_in": "r²SCAN", "starting_structure": "a calculated one from the Materials Project"}, "ground_state": {"method": "r²SCAN", "program": "our DFT code", "energy_above_hull_meV_per_atom": 63, "magnetic_order_without_4f_moments": "none"}, "notes_on_the_results": {"notes": ["The plasma frequency is 0.96 eV in the ab plane and 2.62 along c, with a root mean square of 1.71. On their own k-mesh, these sums have 0.89 states per eV and atom at the Fermi level.", "The resistivity times λ is 84.3 × 10⁻¹⁶ Ω m² in the ab plane and 15.1 along c, with a harmonic mean of 33.3."]}, "run_times": {"this_property": ["Our DFT code, r²SCAN single point with band energies, 5 runs (18 atoms, 150 k-points): from 10 s (bands at 24 k-points) to 45 s (bands at 320 k-points) on 16 vCPUs (AMD EPYC), summing to 2.3 min.", "BoltzTraP2, band interpolation and Boltzmann transport, 3 runs (18 atoms): from 2 s (7 bands, 24 irreducible k-points) to 2 s (8 bands, 128 irreducible k-points) on 4 vCPUs (AMD EPYC), summing to 6 s.", "Together these used 38 vCPU-minutes."]}}